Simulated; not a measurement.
{"formula": "CsCuScTe3", "space_group": "P2_1/m", "property": "orbital make-up of the electronic states", "method": {"name": "r²SCAN+rVV10, with Löwdin's projections of the states", "program": "our DFT code", "known_error": "In our tests on 61 crystals, our DFT code and VASP agreed within 0.05 eV on a centre and 1 point on a share nine times in ten, but another choice of orbitals often changes a share by 10 to 60% of itself, and typically moves a centre by 0.1 eV, or by 0.3 for an early metal's d and 0.7 for a metal's p."}, "notes": ["Our DFT code projects the states on free atoms' orbitals, made orthogonal by Löwdin's method, and our own script averages over energy, so counts and shares are approximate.", "A shell's centre is the mean energy of the middle 80% of its filled states, over all its element's atoms, and its marks are the means around their 10% and 90% points. Its count includes its share of the bonds, so a formally empty shell has one too.", "Energies are from the Fermi level, and states are counted down to −12 eV, or −17 for Cs 5p, Sc 3d, Te 5s and Te 5p. A shell may have gaps between its marks, so its centre is a mean and needn't be a level. Weight in a distant band can pull a mark far out, and the centre too.", "Densities of states are of both spins, and are converged to about 5%, except beside narrow peaks and in dips. Those at the Fermi level are averaged over about 0.1 eV, so beside a steep edge they take in its tail.", "The empty d shell of Cs isn't projected on, though those of Ca, Sr and Ba are. So the other atoms' figures take in part of that weight, and can read up to about a fifth higher than they would beside one of those three.", "The rest of the states lies in shells that aren't named, such as most elements' outer s, or in no orbital, as between the atoms. Most metals' empty p shells aren't projected on, so their neighbours' counts and shares take in part of that weight.", "The d shell of Sc is wide enough to take in part of the neighbours' states, so its weight in the filled states and at the Fermi level can be too high.", "These states are calculated without spin–orbit coupling, which would split Cs 5p and Te 5p."], "values": {"filled_shells": {"Cs 5p": {"electrons_per_atom": 6.0, "centre_eV": -8.74, "lower_mark_eV": -9.2, "upper_mark_eV": -8.5}, "Cu 3d": {"electrons_per_atom": 9.7, "centre_eV": -2.43, "lower_mark_eV": -3.4, "upper_mark_eV": -1.0}, "Sc 3d": {"electrons_per_atom": 1.7, "centre_eV": -1.87, "lower_mark_eV": null, "upper_mark_eV": -0.7}, "Te 5s": {"electrons_per_atom": 1.8, "centre_eV": -10.65, "lower_mark_eV": -11.4, "upper_mark_eV": -8.3}, "Te 5p": {"electrons_per_atom": 4.7, "centre_eV": -2.05, "lower_mark_eV": -3.9, "upper_mark_eV": -0.5}}, "states_at_the_fermi_level_per_eV_per_atom": 0.35, "mean_states_per_eV_per_atom_in_ranges_from_the_fermi_level": {"−1.5 to 0 eV": 0.94, "−0.3 to 0 eV": 0.4, "0 to 0.3 eV": 0.24, "0 to 1.5 eV": 0.11}, "shares_at_the_fermi_level_percent": {"Te 5p": 69, "Cu 3d": 17, "Sc 3d": 9, "Te 5s": 1, "the rest": 4}, "states_at_the_fermi_level_per_eV_per_atom_of_its_element": {"Cu 3d": 0.37, "Sc 3d": 0.18, "Te 5s": 0.006, "Te 5p": 0.49}}, "structure": {"cell": {"a": 10.261, "b": 4.082, "c": 10.623, "beta": 116.99}, "sites": [["Cs", "2e", 0.2214, 0.25, 0.2473], ["Cu", "2e", 0.0774, 0.25, 0.5928], ["Sc", "2e", 0.6757, 0.25, 0.146], ["Te", "2e", 0.1245, 0.25, 0.8543], ["Te", "2e", 0.5212, 0.25, 0.8392], ["Te", "2e", 0.7936, 0.25, 0.455]], "relaxed_in": "r²SCAN+rVV10", "starting_structure": "a calculated one from the Alexandria database"}, "ground_state": {"method": "r²SCAN+rVV10", "program": "our DFT code", "energy_above_hull_meV_per_atom": 17, "magnetic_order": "none"}, "notes_on_the_results": {"notes": ["Part of Sc 3d lies far down, among the s bands, which pull its lower mark down to −6.7 eV, so that isn't given as a value.", "Within 1.5 eV of the Fermi level the density of states, per eV and atom and averaged over about 0.1 eV, is highest (1.51) at −1.40 eV. Unaveraged, it is under 0.002, as in a gap or a very light band, from about +0.97 to +1.52 eV."]}, "run_times": {"this_property": ["Our DFT code, r²SCAN+rVV10 single point with density of states (12 atoms, 144 k-points, 784-point k-mesh for the density of states): 49 s on 16 vCPUs (AMD EPYC)."]}}